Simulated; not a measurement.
{"formula": "SrPbTeO6", "space_group": "P-31c", "property": "refractive index and optical absorption", "method": {"name": "r²SCAN by independent particles, moved to HSE06's gap, without excitons, local fields, phonons or spin–orbit coupling", "program": "dft", "known_error": "In our tests on 54 crystals with direct gaps over 1.2 eV, it missed the refractive index measured below the gap by 3% on average, while Abbe numbers were about a quarter too high, and absorption near the edge was often only half the measured."}, "notes": ["If p, d or f levels of Pb and Te form a band edge, spin–orbit coupling mixes them, which can brighten a weak or forbidden transition, though not one that parity forbids, and can shrink the spread between polarisations.", "The onsets share the error of HSE06's gap. In our tests on 150 semiconductors to which it gave 1 to 4 eV, HSE06 missed the measured gap by 0.3 eV on average, and was up to about 1 eV too narrow in ionic ones.", "The remaining notes are on the crystal's structure and ground state.", "The gap in r²SCAN is typically 20 to 30% too narrow, by our tests."], "structure": {"cell": {"a": 5.466, "c": 10.595}, "sites": [["Sr", "2b", 0, 0, 0], ["Pb", "2c", "1/3", "2/3", 0.25], ["Te", "2d", "2/3", "1/3", 0.25], ["O", "12i", 0.0326, 0.3882, 0.6447]], "relaxed_in": "r²SCAN", "starting_structure": "a calculated one from the Alexandria database"}, "values": {"refractive_index_at_long_wavelengths": 1.89, "electronic_permittivity": 3.59, "refractive_index_at_589_nm": 1.94, "refractive_index_at_589_nm_by_polarisation": {"across c": 1.98, "along c": 1.87}, "birefringence_at_long_wavelengths": 0.095, "birefringence_at_589_nm": 0.105, "abbe_number": 25, "onset_of_direct_absorption_at_1_per_μm_eV": 3.88, "onset_above_band_gap_eV": 0.55, "onset_of_direct_absorption_at_10_per_μm_eV": 4.42, "direct_absorption_at_589_nm_per_μm": 0, "efficiency_of_an_ideal_solar_cell_0.5_μm_thick_by_direct_absorption_percent": 0.4}, "ground_state": {"method": "r²SCAN", "program": "dft", "energy_above_hull_meV_per_atom": 0, "magnetic_order": "none"}, "notes_on_the_results": {"notes": ["Every transition is moved up by 1.00 eV, which makes the least direct gap 3.39 eV, as in HSE06. The band gap in HSE06 is 3.33 eV, and without phonons nothing is absorbed between the two.", "The transition across r²SCAN's least direct gap, at Γ, is weak: its Kane energy 2|p|²/m is 0.07 eV, as a mean over polarisations (0.10 across c and 0.00 along c). That is summed over the 2 transitions within about 0.03 eV of the lowest. The first transition at that point whose mean Kane energy is 1 eV or more lies 0.90 eV higher.", "Direct absorption that is under 1 per μm, but can still matter in a thick piece, begins at the least direct gap of 3.39 eV.", "Some polarisation reaches 1 per μm at 3.86 eV, and at 3.96 eV all of them do, a spread of 0.11 eV. By axis, it is first reached at 3.86 eV across c and 3.96 eV along c.", "Up to 10 eV, the mean ε₂, smoothed by 0.1 eV, has peaks of 2.6 at 5.0 eV, 3.1 at 5.7 eV and 3.2 at 7.7 eV."]}, "run_times": {"this_property": ["HSE06 single point with band energies (18 atoms, 48 k-points, bands at 3 k-points): 45 s on 16 vCPUs (Intel Xeon).", "r²SCAN single point with independent-particle optics (18 atoms, 75 k-points, 144 bands, k·p interpolation between the k-points): 89 s on 4 vCPUs (Intel Xeon).", "r²SCAN single point with independent-particle optics (18 atoms, 75 k-points, 1 k-point for the optics, 37 empty bands): 23 s on 4 vCPUs (Intel Xeon).", "Together these used 19 vCPU-minutes."]}}